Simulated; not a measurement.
{"formula": "ScNbB4", "space_group": "Immm", "property": "electric field gradients and quadrupole couplings", "method": {"name": "r²SCAN", "program": "dft", "known_error": "In our tests on 74 crystals, 83 quadrupole couplings of various elements lay typically 10% from the measured ones, and within 25% four times in five, though small ones can be far off."}, "notes": ["The gradients are for atoms at rest. Vzz is the tensor's principal value of largest size. A coupling is the size of eQVzz/h, for the isotope's tabulated quadrupole moment Q (Stone, IAEA, INDC(NDS)-0833, 2021)."], "caution": "Some of these results are doubtful; see the notes after them.", "values": {"sites": {"Sc": {"Vzz_1e21_V_per_m2": 1.89, "asymmetry": 0.15, "isotope": "45Sc", "quadrupole_coupling_size_MHz": 10.0, "highest_NQR_line_MHz": 2.15}, "Nb": {"Vzz_1e21_V_per_m2": 4.34, "asymmetry": 0.38, "isotope": "93Nb", "quadrupole_coupling_size_MHz": 33.6, "highest_NQR_line_MHz": 5.53}, "B": {"Vzz_1e21_V_per_m2": 0.32, "asymmetry": 0.7, "Vzz_axis": "at 72° to its shortest bond (to B)", "isotope": "11B", "quadrupole_coupling_size_MHz": 0.319, "highest_NQR_line_MHz": 0.172}}}, "structure": {"cell": {"a": 3.1, "b": 5.367, "c": 6.822}, "sites": [["Sc", "2a", 0, 0, 0], ["Nb", "2c", 0.5, 0.5, 0], ["B", "8l", 0, 0.3347, 0.2512]], "relaxed_in": "r²SCAN", "starting_structure": "a calculated one, made by putting other elements into a structure from the Materials Project or the Crystallography Open Database and relaxing it with the learned potential PET-OMat"}, "ground_state": {"method": "r²SCAN", "program": "dft", "energy_above_hull_meV_per_atom": 16, "magnetic_order": "none"}, "notes_on_the_results": {"notes": ["By Löwdin's projections, B's p orbital along the axis of Vzz holds 0.90 electrons, and the two across it 0.86 each on average. These counts move charge from anions to cations, so they compare only between sites with like neighbours, and to about 0.03 electron. In our tests an imbalance of under 0.2 electron followed the gradient poorly.", "At Sc and Nb, a coarser mesh of k-points may change the gradient by up to a quarter, or by 0.04 × 10²¹ V/m² where it is small.", "The remaining notes are on the crystal's structure and ground state.", "The crystal lies 16 meV per atom above another structure of this formula, one from our own calculations in space group P6/mmm."]}, "run_times": {"this_property": ["r²SCAN single point with electric field gradients, 2 runs (6 atoms): 5 s (3,600 k-points) and 11 s (6,912 k-points) on 16 vCPUs (AMD EPYC).", "r²SCAN single point (6 atoms, 1,728 k-points): 19 s on 4 vCPUs (AMD EPYC).", "Together these used 5.5 vCPU-minutes."]}}